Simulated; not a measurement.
{"formula": "Ca3Au2Zn3", "space_group": "Cmcm", "property": "Bader charges", "method": {"name": "r²SCAN, with Bader's analysis of the density", "program": "our DFT code", "known_error": "In our tests on over 100 crystals, our DFT code's and VASP's mean charges of an element differed by 0.01 e in the median, and by about 0.3 e at most, in perchlorates, where our DFT code's match a calculation with all the electrons."}, "notes": ["Sites are numbered by element in the order of the structure's list, and are given only where an element's atoms differ by 0.05 e or more.", "A Bader charge is not an oxidation state: in a salt it's usually smaller, and in an alloy it also counts how the atoms share the space.", "Our own script averages the atoms' charges, and gives any maximum of the density on a bond between two like atoms of a non-metal or metalloid to those atoms.", "Electrons between the atoms, as in an electride, count as an atom's unless the density has a maximum there.", "The values leave out spin–orbit coupling."], "structure": {"cell": {"a": 4.399, "b": 10.659, "c": 15.315}, "sites": [["Ca", "4c", 0, 0.1282, 0.25], ["Ca", "8f", 0, 0.4113, 0.1053], ["Au", "8f", 0, 0.2948, 0.6041], ["Zn", "4c", 0, 0.8348, 0.25], ["Zn", "8f", 0, 0.1158, 0.0363]], "relaxed_in": "r²SCAN", "starting_structure": "a calculated one from the Alexandria database"}, "values": {"mean_charges_e": {"Ca": 1.38, "Au": -1.44, "Zn": -0.42}, "charges_of_unlike_sites_e": {"Zn1": -0.85, "Zn2": -0.21}, "mean_basin_volumes_Å3": {"Ca": 15.0, "Au": 31.7, "Zn": 23.8}}, "ground_state": {"method": "r²SCAN", "program": "our DFT code", "energy_above_hull_meV_per_atom": 27, "magnetic_order": "none"}, "run_times": {"this_property": ["Our DFT code, r²SCAN single point with Bader charges (16 atoms, 288 k-points): 19 s on 16 vCPUs (AMD EPYC)."]}}